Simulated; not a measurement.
{"formula": "SrCaTi2Ge2O10", "space_group": "P2_1", "property": "refractive index and optical absorption", "method": {"name": "r²SCAN by independent particles, moved to HSE06's gap, without excitons, local fields, phonons or spin–orbit coupling", "program": "dft", "known_error": "In our tests on 54 crystals with direct gaps over 1.2 eV, it missed the refractive index measured below the gap by 3% on average, while Abbe numbers were about a quarter too high, and absorption near the edge was often only half the measured."}, "notes": ["The onsets share the error of HSE06's gap. In our tests on 35 oxides of early transition metals to which it gave over 4 eV, HSE06's gap was always wider than the measured one, mostly an edge of absorption, by 1.0 eV on average.", "The remaining notes are on the crystal's structure and ground state.", "In a wide-gap oxide of Ti, V, Nb, Ta, Mo or W, the gap in r²SCAN is typically 0 to 15% below the measured edge of absorption, by our tests."], "values": {"refractive_index_at_long_wavelengths": 1.97, "electronic_permittivity": 3.88, "refractive_index_at_589_nm": 2.02, "refractive_index_at_589_nm_by_polarisation": {"perpendicular to the bc plane": 1.96, "along b": 1.97, "along c": 2.13}, "birefringence_at_long_wavelengths": 0.146, "birefringence_at_589_nm": 0.169, "abbe_number": 27, "onset_of_direct_absorption_at_1_per_μm_eV": 4.71, "onset_above_band_gap_eV": 0.18, "onset_of_direct_absorption_at_10_per_μm_eV": 5.02, "direct_absorption_at_589_nm_per_μm": 0, "efficiency_of_an_ideal_solar_cell_0.5_μm_thick_by_direct_absorption_percent": 0.0}, "structure": {"cell": {"a": 6.735, "b": 8.977, "c": 7.19, "beta": 113.66}, "sites": [["Sr", "2a", 0.248, 0, 0.0056], ["Ca", "2a", 0.2493, 0.3458, 0.5018], ["Ti", "2a", 0.2441, 0.6729, 0.7568], ["Ti", "2a", 0.2561, 0.6686, 0.2636], ["Ge", "2a", 0.2511, 0.356, 0.001], ["Ge", "2a", 0.2507, 0.9876, 0.5023], ["O", "2a", 0.05, 0.2383, 0.8344], ["O", "2a", 0.0655, 0.1117, 0.3301], ["O", "2a", 0.1388, 0.8773, 0.6378], ["O", "2a", 0.1596, 0.4618, 0.1558], ["O", "2a", 0.25, 0.604, 0.5], ["O", "2a", 0.2499, 0.7288, 0.9998], ["O", "2a", 0.3424, 0.4627, 0.8467], ["O", "2a", 0.3625, 0.876, 0.3674], ["O", "2a", 0.4363, 0.1136, 0.6704], ["O", "2a", 0.4502, 0.2372, 0.167]], "relaxed_in": "r²SCAN", "starting_structure": "a calculated one from the Materials Project"}, "ground_state": {"method": "r²SCAN", "program": "dft", "energy_above_hull_meV_per_atom": 0, "magnetic_order": "none"}, "notes_on_the_results": {"notes": ["Every transition is moved up by 1.21 eV, which makes the least direct gap 4.65 eV, as in HSE06. The band gap in HSE06 is 4.53 eV, and without phonons nothing is absorbed between the two.", "The transition across r²SCAN's least direct gap, at Γ, is weak: its Kane energy 2|p|²/m is 0.17 eV, as a mean over polarisations. The first transition at that point whose mean Kane energy is 1 eV or more lies 0.45 eV higher.", "Some polarisation reaches 1 per μm at 4.66 eV, and at 4.92 eV all of them do, a spread of 0.26 eV. The first polarisation lies nearly perpendicular to the ab plane and the last along b, 90° apart.", "Up to 12 eV, the mean ε₂, smoothed by 0.1 eV, has peaks of 5.7 at 5.7 eV and 3.8 at 8.3 eV."]}, "run_times": {"this_property": ["HSE06 single point with band energies (32 atoms, 20 k-points, bands at 7 k-points): 52 s on 16 vCPUs (AMD EPYC).", "r²SCAN single point with independent-particle optics (32 atoms, 48 k-points, 24-point k-mesh for the optics, 261 bands, k·p interpolation between the k-points): 80 s on 16 vCPUs (AMD EPYC).", "r²SCAN single point with independent-particle optics (32 atoms, 48 k-points, 1 k-point for the optics, 89 empty bands): 39 s on 16 vCPUs (AMD EPYC).", "Together these used 46 vCPU-minutes."]}}